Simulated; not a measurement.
{"formula": "NiCO3", "space_group": "Pnma", "property": "orbital make-up of the electronic states", "method": {"name": "r²SCAN+U (U = 2.4 eV on Ni), with Löwdin's projections of the states", "program": "our DFT code", "known_error": "In our tests on eleven compounds of Cr to Ni, VASP's U, which acts on other orbitals than our DFT code's, gave the d states 1 to 9 points more of the valence edge, in one made the lowest empty state another band's, and moved the d states' centre up by up to 0.4 eV and the anion's p down by up to 0.6 in the five where those were compared, while another choice of orbitals often changes a share by 10 to 60% of itself."}, "notes": ["Our DFT code projects the states on free atoms' orbitals, made orthogonal by Löwdin's method, and our own script averages over energy, so counts and shares are approximate.", "A shell's centre is the mean energy of the middle 80% of its filled states, over all its element's atoms, and its marks are the means around their 10% and 90% points. Its count includes its share of the bonds, so a formally empty shell has one too.", "What a shell has below the lowest energy that is counted, as in the 2s bands of N, O and F, is left out, so its count can be short.", "Energies are from the valence-band top, and states are counted down to −12 eV. A shell may have gaps between its marks, so its centre is a mean and needn't be a level. Weight in a distant band can pull a mark far out, and the centre too.", "The U lowers the filled states of the shell that it acts on and raises the empty ones, so these figures depend on its size.", "The shares of the highest filled and the lowest empty state are means over any states that are degenerate with them. Those within 0.3 eV can differ, since a flatter band nearby can outweigh that state.", "The rest of the states lies in shells that aren't named, such as most elements' outer s, or in no orbital, as between the atoms. Most metals' empty p shells aren't projected on, so their neighbours' counts and shares take in part of that weight.", "The remaining notes are on the crystal's structure and ground state.", "In our tests on oxides of divalent Mn or Ni, the gap in r²SCAN with a U was mostly too narrow, by up to 1.8 eV.", "r²SCAN+U can choose the wrong magnetic order, or give one to a crystal that really has none."], "structure": {"cell": {"a": 5.804, "b": 7.394, "c": 4.357}, "sites": [["Ni", "4a", 0, 0, 0], ["C", "4c", 0.1335, 0.25, 0.4972], ["O", "4c", 0.0512, 0.25, 0.2249], ["O", "8d", 0.1808, 0.0995, 0.6317]], "relaxed_in": "r²SCAN+U (U = 2.4 eV on Ni)", "starting_structure": "a calculated one from the Open Quantum Materials Database"}, "values": {"filled_shells": {"Ni 3d": {"electrons_per_atom": 8.2, "centre_eV": -2.8, "lower_mark_eV": -5.4, "upper_mark_eV": -1.3}, "C 2p": {"electrons_per_atom": 1.4, "centre_eV": -6.83, "lower_mark_eV": -8.0, "upper_mark_eV": -4.1}, "O 2p": {"electrons_per_atom": 4.8, "centre_eV": -3.97, "lower_mark_eV": -8.2, "upper_mark_eV": -0.7}}, "shares_within_0.3_eV_of_the_valence_band_top_percent": {"O 2p": 84, "Ni 3d": 15, "the rest": 1}, "shares_within_0.3_eV_of_the_conduction_band_bottom_percent": {"Ni 3d": 80, "O 2p": 10, "C 2p": 7, "the rest": 3}, "shares_of_the_highest_filled_state_percent": {"O 2p": 80, "Ni 3d": 19, "the rest": 1}, "shares_of_the_lowest_empty_state_percent": {"Ni 3d": 77, "C 2p": 10, "O 2p": 9, "the rest": 4}}, "ground_state": {"method": "r²SCAN+U", "program": "our DFT code", "energy_above_hull_meV_per_atom": 56, "magnetic_order": "antiferromagnetic"}, "notes_on_the_results": {"notes": ["The remaining notes are on the crystal's structure and ground state.", "The crystal lies 56 meV per atom above another structure of this formula, a measured one (COD 9007712) in space group R-3c."]}, "run_times": {"this_property": ["Our DFT code, r²SCAN+U single point with density of states (20 atoms, 120 k-points, 1,040-point k-mesh for the density of states, spin-polarised): 65 s on 16 vCPUs (AMD EPYC)."]}}